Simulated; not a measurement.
{"guest": "Nb", "face": "ScSi(010)", "about": "Nb in place of Si, from the face inwards. That bears on whether it gathers at the face of a growing film of ScSi, or is buried in it. The face was cut from the crystal with a = 3.98, b = 9.87, c = 3.66 Å, with Sc outermost.", "method": "Plane-wave PAW DFT in VASP 6.6.1, with its usual datasets at 450 eV. rev-vdW-DF2 made the structures, from the proposals of the learned potential PET-MAD. RPBE, BEEF-vdW and r²SCAN+rVV10 are single points on those, with all lengths scaled to each one's own lattice. The face is an ideal one, in a small cell with no other defect, and energies are electronic unless they say otherwise. The slab is Sc24Si24, 12.5 Å thick with its lowest 16 atoms held, in a cell of 0.58 nm² by 26.1 Å. Its k-mesh is 3×3 for structures and 4×4 shifted for energies, which are extrapolated from a Gaussian smearing of 0.2 eV, and have a dipole correction. The slab's runs have no spin, and each state was tested for a magnet from one start in rev-vdW-DF2. Against rev-vdW-DF2's, lengths are +1.2% in RPBE, +0.1% in BEEF-vdW, +0.2% in r²SCAN+rVV10. The guest is counted from solid Nb, and the atom that it replaces from solid Si, which needn't be in equilibrium with this compound.", "search": "One Si atom was replaced in each of 3 of its planes. At each site, PET-MAD relaxed 32 starts up to 1.5 Å off the site, and DFT the lowest one or two that stayed within 2.4 Å of it and left the other atoms on theirs. Any structure in which whole planes of the film had slid was set aside, even if lower, since these values are for the unfaulted film. The guest may be lower between the atoms, on top of the face, or where a neighbour has filled the site, none of which is sought here, and nor is any barrier.", "known_errors": ["Our check against measurements, mostly quoted ones, had only lone atoms in pure metals, with no halogen and only two on a lattice site. It added the interstitials' zero-point energies. For the deepest H's energy against the enthalpy of solution in the bulk, in 14 cases (H), rev-vdW-DF2 was off by a mean 0.11 eV (24% of their mean size), and by 21% in the changes between them, which met our mark. The first figure is 42% in RPBE, 52% in BEEF-vdW and 23% in r²SCAN+rVV10. For the face's state against the deepest, beside the enthalpy of segregation, in 15 cases (C, S, Si and H), rev-vdW-DF2 was off by a mean 0.29 eV (23% of their mean size), and by 56% in the changes between them, which missed our mark. The first figure is 25% in RPBE, 25% in BEEF-vdW and 30% in r²SCAN+rVV10. Those on a lattice site were off by 0.70 eV (50%) and 0.75 eV (79%), against measurements that we had marked beforehand as weak.", "In random samples, the differences between a case's states and tops moved by a mean 0.01 eV (1% of their mean size) and at most 0.10 eV, in 174 cases, with two more k-points each way in rev-vdW-DF2. Lone atoms' formation energies then moved by a mean 0.01 eV (1% of their mean size) and at most 0.14 eV, in 171 cases. The Bader charges' grid wasn't tested.", "Our DFT code, a second code with its own datasets, differed on the energies between states and tops by a mean 0.02 eV (1% of their mean size) and at most 0.14 eV, in 122 cases, and in r²SCAN+rVV10 by a mean 0.02 eV (1% of their mean size) and at most 0.15 eV, in 122 cases. It didn't repeat the formation energies.", "On lattice sites, a larger slab moved those differences in rev-vdW-DF2 by a mean 0.11 eV (13% of their mean size) and at most 0.53 eV, in 18 cases, and the formation energies by a mean 0.09 eV (5% of their mean size) and at most 0.59 eV, in 20 cases.", "Between the atoms, a larger slab moved those differences in rev-vdW-DF2 by a mean 0.08 eV (4% of their mean size) and at most 0.37 eV, in 9 cases, and the formation energies by a mean 0.05 eV (4% of their mean size) and at most 0.20 eV, in 9 cases.", "With three times the starts, on the same potential, 1 of 119 states and 1 of 15 tops were new or over 0.05 eV lower."], "sites": [{"site_under_the_outermost_atoms_Å": 0.4, "the_guest_lies": "in the site", "formation_energy_eV": {"rev-vdW-DF2": 3.26, "RPBE": 3.16, "BEEF-vdW": 3.23, "r²SCAN+rVV10": 3.49, "range": "0.33 eV, 10% of their mean size", "signs": "agree"}, "energy_over_that_at_5.4_Å_eV": {"rev-vdW-DF2": -0.38, "RPBE": -0.35, "BEEF-vdW": -0.36, "r²SCAN+rVV10": -0.4, "range": "0.05 eV, 13% of their mean size", "signs": "agree"}, "in_rev-vdW-DF2": {"move_off_the_site_Å": 0.49, "height_over_the_clean_face's_outermost_atoms_Å": 0.1, "nearest_neighbours_Å": {"Si": [2.66, 2.66], "Sc": [2.74, 2.74, 2.74, 2.74]}, "bader_charge_e": -0.69, "largest_move_of_a_film_atom_Å": 0.18, "it_and_its_neighbours_Å": "Nb 0.00 0.00 0.10; Si 0.00 1.71 -1.94; Si 0.00 -1.71 -1.94; Sc -2.03 1.83 0.03; Sc 2.04 1.83 0.03; Sc 2.03 -1.83 0.03; Sc -2.03 -1.83 0.03"}}, {"site_under_the_outermost_atoms_Å": 2.1, "the_guest_lies": "beside or over the vacancy, rather than in it", "formation_energy_eV": {"rev-vdW-DF2": 3.01, "RPBE": 2.81, "BEEF-vdW": 2.94, "r²SCAN+rVV10": 3.12, "range": "0.31 eV, 10% of their mean size", "signs": "agree"}, "energy_over_that_at_5.4_Å_eV": {"rev-vdW-DF2": -0.62, "RPBE": -0.7, "BEEF-vdW": -0.66, "r²SCAN+rVV10": -0.77, "range": "0.15 eV, 22% of their mean size", "signs": "agree"}, "in_rev-vdW-DF2": {"move_off_the_site_Å": 1.02, "height_over_the_clean_face's_outermost_atoms_Å": -1.39, "nearest_neighbours_Å": {"Si": [2.58, 2.77, 2.78], "Sc": [2.71, 2.71, 2.73, 2.73]}, "bader_charge_e": -0.64, "largest_move_of_a_film_atom_Å": 1.39, "it_and_its_neighbours_Å": "Nb 0.00 0.00 -1.39; Si 0.00 -0.99 0.99; Sc 2.04 0.81 0.20; Sc -2.04 0.81 0.20; Sc -2.14 -1.06 -2.73; Sc 2.14 -1.06 -2.73; Si 0.00 -2.69 -2.05; Si 0.00 2.60 -0.41"}}, {"site_under_the_outermost_atoms_Å": 5.4, "the_guest_lies": "in the site", "formation_energy_eV": {"rev-vdW-DF2": 3.64, "RPBE": 3.51, "BEEF-vdW": 3.59, "r²SCAN+rVV10": 3.89, "range": "0.38 eV, 10% of their mean size", "signs": "agree"}, "in_rev-vdW-DF2": {"move_off_the_site_Å": 0.18, "height_over_the_clean_face's_outermost_atoms_Å": -5.21, "nearest_neighbours_Å": {"Si": [2.57, 2.57], "Sc": [2.77, 2.79, 2.79, 2.79, 2.79, 3.03, 3.04]}, "bader_charge_e": -0.85, "largest_move_of_a_film_atom_Å": 0.19, "it_and_its_neighbours_Å": "Nb 0.00 0.00 -5.21; Si 0.00 1.85 -6.99; Si 0.00 -1.85 -6.99; Sc 0.00 0.00 -2.43; Sc -2.02 -1.88 -4.79; Sc -2.02 1.88 -4.79; Sc 2.02 -1.87 -4.79; Sc 2.02 1.87 -4.79; Sc -1.95 0.00 -7.53; Sc 1.96 0.00 -7.53"}}], "doubts": ["Some of these results are doubtful; see the notes after them."], "notes_on_the_results": {"doubts": ["The state at 2.1 Å has one of the film's atoms 1.4 Å off its site, so its energy includes that rearrangement."]}, "run_times": ["rev-vdW-DF2 single points on a crystal at several volumes in VASP, 3 runs (1 to 4 atoms): 382 to 665 s each on 16 vCPUs (AMD EPYC).", "RPBE single points on a crystal at several volumes in VASP, 3 runs (1 to 4 atoms): 23 to 237 s each on 16 vCPUs (AMD EPYC, Intel Xeon).", "BEEF-vdW single points on a crystal at several volumes in VASP, 3 runs (1 to 4 atoms): 380 to 801 s each on 16 vCPUs (AMD EPYC, Intel Xeon).", "r²SCAN+rVV10 single points on a crystal at several volumes in VASP, 3 runs (1 to 4 atoms): 96 to 716 s each on 16 vCPUs (AMD EPYC, Intel Xeon).", "a search with the learned potential PET-MAD, 4 runs (48 atoms): 25 to 43 s each on 16 vCPUs (AMD EPYC, Intel Xeon).", "rev-vdW-DF2 relaxation of a slab in VASP, with the learned potential PET-MAD choosing the steps, 5 runs (48 atoms): 477 to 1,398 s each on 16 vCPUs (AMD EPYC, Intel Xeon).", "rev-vdW-DF2 single point on a slab in VASP, with Bader's charges by critic2, 4 runs (48 atoms): 404 to 528 s each on 16 vCPUs (AMD EPYC, Intel Xeon).", "RPBE, BEEF-vdW and r²SCAN+rVV10 single points on a slab in VASP, 4 runs (48 atoms): 854 to 2,130 s each on 16 vCPUs (AMD EPYC, Intel Xeon).", "rev-vdW-DF2 test for spin in VASP, 4 runs (48 atoms): 1,075 to 6,181 s each on 16 vCPUs (AMD EPYC, Intel Xeon)."]}